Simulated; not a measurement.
{"formula": "CH8BN", "space_group": "Pnma", "property": "orbital make-up of the electronic states", "method": {"name": "r²SCAN+rVV10, with Löwdin's projections of the states", "program": "our DFT code", "known_error": "In our tests on 61 crystals, our DFT code and VASP agreed within 0.05 eV on a centre and 1 point on a share nine times in ten, but another choice of orbitals often changes a share by 10 to 60% of itself, and typically moves a centre by 0.1 eV, or by 0.3 for an early metal's d and 0.7 for a metal's p."}, "notes": ["Our DFT code projects the states on free atoms' orbitals, made orthogonal by Löwdin's method, and our own script averages over energy, so counts and shares are approximate.", "A shell's centre is the mean energy of the middle 80% of its filled states, over all its element's atoms, and its marks are the means around their 10% and 90% points. Its count includes its share of the bonds, so a formally empty shell has one too.", "What a shell has below the lowest energy that is counted, as in the 2s bands of N, O and F, is left out, so its count can be short.", "Energies are from the valence-band top, and states are counted down to −12 eV. A shell may have gaps between its marks, so its centre is a mean and needn't be a level. Weight in a distant band can pull a mark far out, and the centre too.", "The shares of the highest filled and the lowest empty state are means over any states that are degenerate with them. Those within 0.3 eV can differ, since a flatter band nearby can outweigh that state.", "The remaining notes are on the crystal's structure and ground state.", "In a crystal of molecules, the gap in r²SCAN+rVV10 was typically 35 to 45% narrower than by G₀W₀ in our tests."], "caution": "Some of these results are doubtful; see the notes after them.", "structure": {"cell": {"a": 11.057, "b": 6.29, "c": 4.815}, "sites": [["C", "4c", 0.2107, 0.25, 0.1601], ["H", "4c", 0.2354, 0.25, 0.3792], ["H", "4c", 0.4232, 0.25, 0.6882], ["H", "8d", 0.043, 0.1203, 0.2282], ["H", "8d", 0.0749, 0.092, 0.7023], ["H", "8d", 0.2473, 0.1093, 0.0592], ["B", "4c", 0.0335, 0.25, 0.8137], ["N", "4c", 0.0778, 0.25, 0.1277]], "relaxed_in": "r²SCAN+rVV10", "starting_structure": "a measured one from the Crystallography Open Database"}, "values": {"filled_shells": {"C 2p": {"electrons_per_atom": 3.2, "centre_eV": -3.88, "lower_mark_eV": -6.6, "upper_mark_eV": -2.1}, "H 1s": {"electrons_per_atom": 0.8, "centre_eV": -3.4, "lower_mark_eV": -9.3, "upper_mark_eV": -0.4}, "B 2p": {"electrons_per_atom": 2.5, "centre_eV": -0.93, "lower_mark_eV": -3.9, "upper_mark_eV": -0.2}, "N 2p": {"electrons_per_atom": 4.0, "centre_eV": -5.53, "lower_mark_eV": -8.8, "upper_mark_eV": -1.8}}, "shares_within_0.3_eV_of_the_valence_band_top_percent": {"H 1s": 49, "B 2p": 41, "N 2p": 7, "C 2p": 1, "the rest": 1}, "shares_within_0.3_eV_of_the_conduction_band_bottom_percent": {"H 1s": 28, "B 2p": 19, "C 2p": 8, "N 2p": 1, "the rest": 43}, "shares_of_the_highest_filled_state_percent": {"H 1s": 49, "B 2p": 39, "N 2p": 10, "C 2p": 1}, "shares_of_the_lowest_empty_state_percent": {"H 1s": 44, "B 2p": 7, "C 2p": 4, "N 2p": 1, "the rest": 43}}, "ground_state": {"method": "r²SCAN+rVV10", "program": "our DFT code", "energy_above_hull_meV_per_atom": 132, "magnetic_order": "none"}, "notes_on_the_results": {"notes": ["The rest of the states lies in shells that aren't named, such as most elements' outer s, or in no orbital, as between the atoms. At the conduction-band bottom it is so large that the named shells are a poor description.", "The remaining notes are on the crystal's structure and ground state.", "Its volume ends 7% smaller than in the measured structure from which it began. The calculation leaves out thermal and zero-point expansion."]}, "run_times": {"this_property": ["Our DFT code, r²SCAN+rVV10 single point with density of states (44 atoms, 60 k-points, 540-point k-mesh for the density of states): 17 s on 16 vCPUs (AMD EPYC)."]}}